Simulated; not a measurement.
{"material": "amorphous SiO₂/largely crystalline HfO₂ with an oxide layer of 75% Na and 25% In", "family": "dipole layers between amorphous silica and largely crystalline hafnia", "design": {"dopant": "In", "codopant": "Na", "share": 75}, "added_cations_1e14_per_cm2": {"In": 1.81, "Na": 5.44}, "method": "Learned potentials made this structure. NEP89 quenched the two films, and PET-MAD relaxed them, and then, with every mass set to 25 u, melted the middle of the stack at 5000 K, held it at 3200 K for 4.5 ps, cooled it to 1400 K in 9 ps and then to 100 K, and relaxed it. r²SCAN at 500 eV (PAW, Γ point, dipole correction) then relaxed it for up to 12 steps, towards 0.12 eV/Å. Atoms tagged 0 stayed where the potentials put them, and those tagged 2 moved as one body. The undoped stacks' and crystalline oxides' values were calculated beforehand in the DFT code, with the same PAW files. A threshold shift is the vacuum step of a blank, which is the same stack with a layer of HfO₂, less this stack's.", "check_against_measurements": "This method missed its check: for six elements, differences between mean shifts were 0.32 V off, where 0.25 was allowed and predicting no change gives 0.44. That supports a large change's direction, and not its size. The other quantities are unchecked. No measured shift was compared for In. No measured shift was compared for Na.", "limits": "There is no silicon channel, gate metal or fixed charge, and the layer was put at the interface by hand. The potentials have no explicit long-range electrostatics. PET-MAD's energies favour large dipoles more than r²SCAN's do, so it probably exaggerates differences between layers. The slab's free faces can set its gap. The melt's height is fixed by an assumed volume for each oxide, which the added thickness mostly repeats.", "note": "This is one small glass. Its step scatters from glass to glass by 0.6 to 1.2 V, depending on the layer, so only the mean of many is a prediction. A state's shares are as the DFT code divides it among the atoms, and another division would give other shares.", "zero_of_the_shifts": "The blank only adds HfO₂ to HfO₂, which should shift nothing, yet its vacuum step lies 0.26 ± 0.05 V from that of the stack with no layer, for an unknown cause. So the zero of these shifts is unsure by about that much, and those from the blank were mostly more negative than the measured ones.", "threshold_shift_of_all_cells_V": {"mean": -1.382, "standard_error": 0.087, "cells": 126, "mean_from_the_stack_with_no_layer": -1.115}, "r2SCAN": {"vacuum_step_hafnia_less_silica_eV": 0.326, "slab_gap_eV": 3.129, "highest_filled_state_shares": {"O": 0.93, "Si": 0.05, "Hf": 0.0, "In": 0.0, "Na": 0.01}, "lowest_empty_state_shares": {"O": 0.53, "Si": 0.09, "Hf": 0.05, "In": 0.26, "Na": 0.07}, "threshold_shift_V": -1.21, "largest_force_left_eV_per_angstrom": 0.076, "dopants": {"In": {"effective_coordination_number": 4.81, "oxygen_bond_angstrom": 2.099, "share_of_its_oxygens_on_Si": 0.3, "share_of_its_oxygens_on_Hf": 0.7}, "Na": {"effective_coordination_number": 3.91, "oxygen_bond_angstrom": 2.337, "share_of_its_oxygens_on_Si": 0.57, "share_of_its_oxygens_on_Hf": 0.52}}, "Si_O_Si_bridges": 43, "oxygens_on_one_Si": 10, "O_O_bonds": 0}, "structure_from_the_learned_potentials": {"cell_angstrom": [10.5, 10.5, 28.0], "elements": "O Si O O O O Si O O O Si O O Si O O Si Si Si O O Si O O O Si Si O Si O O O Si O O Si Si O O Si O Si O Si O O O O Si Si O O Si O O Si O O Si O O O O O O O Si O O O Si O O O Hf O O O O O Hf O O Hf O O Hf O O O Hf O O O Hf O O O Hf O Hf O O O O O O O O O O O Hf O O Hf Hf Hf O O Hf O O Hf Hf Hf Hf Hf Hf Hf O O O Hf Hf Hf O O O O O O Hf O O O O In Na O O Na Na Na Na Na O In", "tags": "01001000101100110111010010110011010010011000100000010010000101110110111111221222111211221221211221211122211212222211212222212122211111112111121211111111111111", "positions_angstrom": [[7.891, 5.193, 6.23], [9.28, 1.822, 10.256], [6.822, 0.282, 7.96], [1.609, 0.13, 7.91], [1.757, 1.596, 10.223], [0.536, 1.276, 5.789], [8.693, 3.921, 6.894], [8.406, 7.182, 7.931], [3.417, 9.046, 12.268], [0.491, 7.145, 7.824], [8.884, 4.692, 10.013], [7.746, 1.903, 9.784], [2.058, 3.404, 5.28], [9.74, 7.282, 8.87], [9.891, 6.012, 9.936], [7.356, 9.188, 9.813], [4.563, 2.6, 8.169], [2.582, 7.884, 11.463], [3.483, 5.034, 11.333], [7.518, 5.201, 10.656], [5.439, 8.671, 7.663], [8.781, 9.345, 10.545], [3.94, 5.146, 5.142], [1.858, 6.798, 5.551], [3.194, 5.28, 9.72], [4.308, 0.776, 5.84], [6.125, 6.025, 10.985], [1.064, 8.133, 11.699], [6.03, 9.64, 8.814], [7.02, 7.79, 5.757], [4.484, 10.423, 14.143], [3.686, 1.199, 12.007], [7.302, 1.797, 8.226], [9.87, 8.742, 9.492], [4.41, 7.724, 5.396], [0.564, 7.515, 6.227], [8.293, 6.31, 15.286], [9.622, 7.086, 5.6], [4.414, 2.258, 5.091], [3.081, 2.222, 10.931], [9.334, 0.386, 11.021], [1.221, 1.483, 8.713], [6.127, 2.892, 8.266], [3.434, 6.524, 5.877], [5.083, 4.871, 11.522], [3.928, 3.719, 7.214], [5.436, 10.142, 5.483], [4.317, 1.161, 7.432], [8.194, 6.815, 6.351], [3.628, 3.622, 5.625], [8.135, 2.38, 6.942], [2.953, 6.357, 12.084], [0.884, 2.815, 6.209], [3.536, 6.479, 7.487], [10.118, 1.576, 8.895], [1.424, 10.497, 6.289], [8.848, 4.271, 8.455], [2.868, 0.084, 5.552], [5.616, 8.594, 6.046], [9.554, 3.38, 10.785], [0.703, 9.109, 5.97], [6.258, 7.179, 12.055], [2.736, 3.632, 11.682], [5.003, 10.219, 9.83], [10.112, 3.799, 6.121], [4.028, 2.588, 9.682], [3.905, 6.645, 9.085], [1.507, 2.741, 7.726], [5.472, 6.531, 9.536], [8.876, 8.497, 11.894], [3.316, 10.451, 13.039], [3.134, 7.822, 9.884], [1.91, 0.356, 13.771], [4.478, 0.454, 17.288], [10.012, 0.457, 21.379], [8.265, 9.841, 21.092], [1.257, 0.863, 17.028], [6.513, 9.519, 22.904], [8.264, 7.118, 20.9], [8.26, 1.868, 20.893], [10.093, 4.411, 16.473], [9.636, 5.579, 14.739], [7.402, 0.149, 13.325], [4.762, 8.372, 22.481], [4.209, 2.984, 15.786], [6.898, 5.544, 15.026], [1.261, 8.373, 22.485], [1.261, 4.595, 21.095], [1.259, 3.376, 15.67], [4.762, 9.842, 21.09], [8.261, 3.119, 22.479], [6.1, 0.479, 19.3], [8.262, 4.593, 21.093], [10.491, 3.296, 18.157], [8.214, 7.024, 18.761], [3.013, 1.826, 22.848], [3.016, 7.078, 22.857], [8.388, 3.296, 16.16], [6.512, 5.706, 21.384], [3.097, 0.575, 19.348], [8.132, 1.423, 14.715], [5.958, 8.174, 18.216], [4.76, 4.594, 21.093], [6.509, 7.078, 22.852], [6.511, 1.827, 22.847], [1.348, 5.586, 17.071], [10.192, 0.574, 19.18], [4.758, 7.119, 20.897], [6.095, 3.081, 17.861], [4.76, 1.868, 20.893], [10.008, 1.825, 22.852], [1.261, 9.843, 21.092], [3.011, 0.457, 21.378], [1.258, 7.121, 20.902], [3.213, 8.121, 18.62], [10.136, 9.916, 17.519], [8.263, 8.371, 22.483], [2.911, 4.252, 16.833], [3.01, 9.519, 22.905], [1.258, 1.87, 20.895], [4.76, 3.119, 22.478], [10.014, 9.518, 22.908], [10.009, 7.076, 22.861], [1.438, 6.917, 18.665], [10.011, 5.709, 21.387], [1.243, 1.895, 18.753], [1.26, 3.121, 22.481], [6.514, 0.456, 21.377], [3.01, 5.709, 21.385], [5.143, 1.149, 15.519], [8.582, 8.831, 18.083], [4.617, 5.312, 16.802], [2.977, 5.617, 19.234], [6.233, 3.98, 16.031], [4.598, 9.519, 18.773], [4.791, 1.957, 18.784], [6.511, 4.267, 22.906], [6.654, 5.796, 19.265], [6.917, 0.536, 16.075], [10.02, 6.22, 19.24], [0.794, 8.408, 17.552], [10.011, 4.266, 22.909], [0.815, 1.449, 15.084], [3.01, 4.267, 22.908], [9.676, 0.251, 15.693], [8.588, 6.092, 16.933], [6.389, 2.569, 14.568], [4.784, 6.457, 18.595], [6.022, 0.861, 11.443], [2.998, 3.007, 18.351], [9.889, 2.014, 13.883], [7.047, 8.95, 16.467], [1.383, 5.014, 8.496], [0.093, 9.864, 12.709], [8.242, 2.496, 18.66], [10.293, 6.653, 12.695], [8.108, 7.85, 14.824], [7.226, 8.613, 13.111]]}, "structure_after_r2SCAN": {"cell_angstrom": [10.5, 10.5, 28.0], "elements": "O Si O O O O Si O O O Si O O Si O O Si Si Si O O Si O O O Si Si O Si O O O Si O O Si Si O O Si O Si O Si O O O O Si Si O O Si O O Si O O Si O O O O O O O Si O O O Si O O O Hf O O O O O Hf O O Hf O O Hf O O O Hf O O O Hf O O O Hf O Hf O O O O O O O O O O O Hf O O Hf Hf Hf O O Hf O O Hf Hf Hf Hf Hf Hf Hf O O O Hf Hf Hf O O O O O O Hf O O O O In Na O O Na Na Na Na Na O In", "tags": "01001000101100110111010010110011010010011000100000010010000101110110111111221222111211221221211221211122211212222211212222212122211111112111121211111111111111", "positions_angstrom": [[7.891, 5.193, 6.23], [9.28, 1.804, 10.263], [6.822, 0.282, 7.96], [1.609, 0.13, 7.91], [1.753, 1.572, 10.22], [0.536, 1.276, 5.789], [8.693, 3.921, 6.894], [8.406, 7.182, 7.931], [3.341, 8.945, 12.135], [0.491, 7.145, 7.824], [8.886, 4.679, 10.015], [7.752, 1.908, 9.775], [2.058, 3.404, 5.28], [9.74, 7.282, 8.87], [9.89, 5.999, 9.914], [7.335, 9.161, 9.79], [4.563, 2.6, 8.169], [2.499, 7.758, 11.416], [3.491, 4.944, 11.315], [7.514, 5.178, 10.64], [5.439, 8.671, 7.663], [8.747, 9.322, 10.546], [3.94, 5.146, 5.142], [1.858, 6.798, 5.551], [3.196, 5.182, 9.698], [4.308, 0.776, 5.84], [6.104, 5.967, 10.964], [0.978, 7.963, 11.67], [6.03, 9.64, 8.814], [7.02, 7.79, 5.757], [4.497, 10.183, 14.021], [3.684, 1.104, 11.988], [7.302, 1.797, 8.226], [9.847, 8.745, 9.482], [4.41, 7.724, 5.396], [0.564, 7.515, 6.227], [8.162, 6.042, 15.155], [9.622, 7.086, 5.6], [4.414, 2.258, 5.091], [3.095, 2.149, 10.93], [9.319, 0.355, 11.0], [1.221, 1.483, 8.713], [6.127, 2.892, 8.266], [3.434, 6.524, 5.877], [5.09, 4.787, 11.492], [3.928, 3.719, 7.214], [5.436, 10.142, 5.483], [4.317, 1.161, 7.432], [8.194, 6.815, 6.351], [3.628, 3.622, 5.625], [8.135, 2.38, 6.942], [2.946, 6.265, 12.049], [0.884, 2.815, 6.209], [3.536, 6.479, 7.487], [10.119, 1.577, 8.895], [1.424, 10.497, 6.289], [8.848, 4.271, 8.455], [2.868, 0.084, 5.552], [5.616, 8.594, 6.046], [9.558, 3.368, 10.78], [0.703, 9.109, 5.97], [6.198, 7.127, 12.018], [2.758, 3.548, 11.696], [4.994, 10.225, 9.814], [10.112, 3.799, 6.121], [4.033, 2.543, 9.682], [3.876, 6.568, 9.081], [1.507, 2.741, 7.726], [5.441, 6.472, 9.519], [8.822, 8.442, 11.871], [3.303, 10.308, 12.958], [3.036, 7.716, 9.836], [1.905, 0.189, 13.693], [4.387, 0.159, 17.143], [9.886, 0.115, 21.221], [8.139, 9.499, 20.934], [1.179, 0.561, 16.898], [6.387, 9.177, 22.746], [8.137, 6.776, 20.742], [8.134, 1.526, 20.734], [9.99, 4.176, 16.386], [9.517, 5.326, 14.616], [7.334, 0.058, 13.206], [4.636, 8.03, 22.323], [4.063, 2.714, 15.692], [6.774, 5.281, 14.859], [1.135, 8.031, 22.326], [1.135, 4.253, 20.936], [1.151, 3.136, 15.57], [4.635, 9.5, 20.931], [8.135, 2.777, 22.32], [5.985, 0.159, 19.147], [8.136, 4.251, 20.934], [10.397, 2.987, 18.016], [8.077, 6.732, 18.624], [2.887, 1.484, 22.69], [2.89, 6.736, 22.699], [8.31, 3.019, 16.022], [6.386, 5.364, 21.225], [2.981, 0.247, 19.188], [8.086, 1.29, 14.657], [5.864, 7.878, 18.087], [4.633, 4.252, 20.935], [6.382, 6.736, 22.694], [6.385, 1.485, 22.688], [1.212, 5.338, 16.918], [10.084, 0.239, 19.022], [4.632, 6.777, 20.739], [5.979, 2.752, 17.693], [4.633, 1.526, 20.734], [9.882, 1.483, 22.693], [1.135, 9.501, 20.933], [2.885, 0.115, 21.219], [1.132, 6.779, 20.744], [3.098, 7.816, 18.507], [10.046, 9.612, 17.351], [8.137, 8.029, 22.325], [2.783, 3.991, 16.772], [2.884, 9.178, 22.746], [1.132, 1.528, 20.736], [4.634, 2.777, 22.32], [9.887, 9.176, 22.75], [9.883, 6.734, 22.702], [1.308, 6.639, 18.519], [9.885, 5.367, 21.228], [1.139, 1.572, 18.621], [1.134, 2.779, 22.322], [6.387, 0.114, 21.218], [2.884, 5.367, 21.227], [5.086, 0.918, 15.421], [8.508, 8.526, 17.939], [4.49, 5.052, 16.667], [2.838, 5.282, 19.026], [6.06, 3.765, 15.92], [4.485, 9.22, 18.626], [4.667, 1.649, 18.643], [6.385, 3.925, 22.748], [6.528, 5.472, 19.103], [6.866, 0.313, 15.956], [9.891, 5.906, 19.068], [0.718, 8.115, 17.362], [9.885, 3.924, 22.75], [0.754, 1.226, 14.992], [2.884, 3.925, 22.75], [9.596, 0.02, 15.554], [8.428, 5.796, 16.797], [6.268, 2.36, 14.469], [4.664, 6.178, 18.472], [6.01, 0.83, 11.472], [2.883, 2.693, 18.247], [9.851, 1.763, 13.743], [6.954, 8.728, 16.393], [1.308, 5.007, 8.577], [0.045, 9.746, 12.689], [8.126, 2.081, 18.475], [10.184, 6.576, 12.778], [8.013, 7.603, 14.734], [7.157, 8.541, 13.094]]}, "run_times": ["melt and quench of 2 cells with the learned potential PET-MAD, 64 runs (158 atoms): 2,750 to 7,012 s each on 4 vCPUs (AMD EPYC, Intel Xeon).", "r²SCAN relaxation, 126 runs (158 atoms): 117 to 786 s each on 16 vCPUs (AMD EPYC, Intel Xeon).", "HSE06 single point, 4 runs (158 atoms): 365 to 646 s each on 16 vCPUs (AMD EPYC)."]}